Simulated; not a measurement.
{"material": "amorphous Si₇₄C₂₆ at 2.487 g/cm³", "nominal_atomic_percent": {"C": 26.0, "Si": 74.0}, "how_its_cells_were_made": "Learned potentials (NEPs) cooled 6 melts of about 100 atoms (starting temperature 2900 to 3600 K) at 7.8 to 100 K/ps, at the stated density. Of several coolings of each, the amorphous one of lowest energy was annealed by the learned potential PET-MAD. The amorphous ones were 5 from the NEP fitted to PBEsol. VASP, in r²SCAN+rVV10 without spin, then relaxed each glass's atoms at 0 K. Springs hindered gas molecules from forming while it was hot. The density is an input. So fast a quench leaves far more dangling bonds than a real film has, and the composition may really crystallise or unmix.", "remarks": ["Some of these results are doubtful; see the notes after them."], "cell": "Number 1 of 5. One cell's values scatter about the glass's.", "atoms_in_the_cell": {"C": 26, "Si": 74}, "structure": {"method": "A learned potential's quench, last relaxed in r²SCAN+rVV10 by our DFT code.", "cubic_cell_side_angstrom": 11.687, "positions_angstrom": {"C": [[5.12, 8.93, 6.83], [8.14, 8.64, 7.17], [5.1, 3.47, 1.79], [9.66, 10.28, 4.45], [11.23, 9.44, 6.8], [10.0, 7.3, 4.85], [8.01, 2.44, 6.79], [0.22, 0.22, 5.66], [3.25, 6.82, 5.38], [2.47, 7.22, 2.15], [8.08, 5.57, 3.92], [6.12, 8.93, 1.42], [6.23, 6.25, 6.22], [7.11, 8.46, 4.28], [5.66, 3.56, 4.82], [4.96, 6.36, 0.13], [5.27, 6.28, 3.21], [5.02, 9.1, 10.11], [7.78, 7.78, 10.63], [8.93, 7.91, 1.81], [4.1, 9.22, 3.86], [0.8, 9.39, 3.79], [2.79, 4.41, 3.59], [2.26, 9.55, 6.43], [10.1, 1.81, 3.6], [7.46, 5.26, 1.01]], "Si": [[0.78, 10.12, 5.47], [10.34, 5.15, 11.63], [5.98, 8.04, 11.42], [6.32, 5.38, 4.56], [3.13, 6.91, 0.32], [3.68, 8.66, 5.63], [3.77, 3.32, 0.39], [5.16, 10.82, 7.2], [10.34, 1.22, 11.64], [11.0, 8.49, 10.66], [5.04, 4.88, 10.55], [8.52, 6.7, 0.39], [10.15, 0.39, 4.97], [2.63, 1.1, 0.24], [5.66, 5.4, 1.6], [7.21, 3.97, 11.26], [6.52, 3.03, 8.1], [6.67, 8.11, 6.09], [0.58, 6.84, 2.21], [8.61, 11.15, 0.05], [1.62, 1.53, 2.25], [8.54, 7.37, 3.62], [7.03, 2.26, 5.09], [6.39, 0.29, 11.52], [0.11, 7.6, 4.28], [6.55, 2.33, 1.09], [5.25, 10.63, 1.37], [1.96, 5.64, 10.14], [1.04, 8.46, 7.44], [11.09, 0.86, 2.25], [3.9, 6.09, 8.82], [11.41, 6.27, 9.88], [11.52, 4.7, 1.87], [9.71, 8.82, 6.0], [8.28, 2.27, 3.04], [1.43, 6.59, 5.88], [7.49, 7.38, 8.73], [2.99, 10.5, 0.85], [3.25, 8.98, 10.83], [6.33, 11.66, 5.2], [2.47, 9.08, 2.79], [5.19, 8.05, 8.56], [4.68, 11.05, 3.64], [8.9, 9.41, 10.23], [9.39, 3.25, 10.66], [4.7, 3.54, 6.54], [7.17, 5.34, 7.65], [5.62, 8.19, 3.14], [5.9, 10.73, 9.47], [1.42, 4.28, 5.01], [1.19, 3.47, 9.09], [10.73, 8.42, 1.35], [8.35, 4.53, 2.46], [4.38, 5.82, 6.56], [8.88, 0.65, 7.0], [2.29, 3.08, 6.87], [7.92, 9.56, 1.7], [0.86, 1.45, 10.43], [3.19, 1.13, 3.88], [1.27, 9.23, 9.65], [9.03, 4.11, 6.99], [4.34, 3.19, 3.53], [10.57, 4.21, 8.8], [11.18, 11.34, 7.38], [3.4, 6.2, 3.56], [2.85, 11.18, 7.22], [7.84, 10.21, 3.98], [10.95, 3.64, 3.94], [1.89, 1.07, 5.85], [1.24, 11.42, 8.94], [8.02, 10.26, 8.23], [10.97, 10.17, 2.96], [9.6, 5.33, 5.04], [1.98, 3.8, 1.95]]}}, "density": {"method": "It's an input.", "g_per_cm3": 2.49}, "pressure": {"method": "The static pressure at that density, in r²SCAN+rVV10 by our DFT code.", "known_error": "It was within 1.5 GPa of VASP's in 19 films. It depends on the quench, and isn't a prediction of a deposited film's stress.", "gpa": -4.2}, "thermal_conductivity": {"method": "Calculated by the harmonic theory of Allen and Feldman, in r²SCAN+rVV10 without spin, by our plane-wave PAW DFT code. That relaxed the cell's atoms again at its volume, to 0.003 eV/Å, and found its force constants by perturbation theory, at 500 eV and the k-point (¼, ¼, ¼). They were interpolated to 4×4×4 wavevectors. The long-ranged forces of the Born charges are left out in this cell, where the filled and empty levels at that k-point, which may be a defect's, lie within 0.5 eV, and the levels there are smeared by 0.05 eV. A mode's diffusivity sums its couplings to the others by the heat flux, and we gave that sum's delta function a Gaussian's standard deviation of 1.3 meV, which is four spacings of the lower half of the modes. The modes have Bose–Einstein statistics, and the structure is frozen at every temperature. Anharmonicity, the long free paths of sound waves, any electrons' heat and a film's interfaces are left out.", "known_error": "It failed its check, and can read far too low. For 17 films of silicon nitride, silicon and carbon at room temperature, it gave a median 0.7 of the measured value, and 0.4 to 1.0 for eight in ten. It told them apart no better than one constant does. Hydrogenated silicon came out at a third of the measured value, and a bulk diamond-like carbon at under a tenth. Three carbon films read 0.8 to 1.5 at room temperature, and 0.4 to 0.9 at 100 K.", "cautions": ["Some of these results are doubtful; see the notes after them."], "at_300_k_w_per_m_k": 0.83, "along_x_y_and_z_at_300_k_w_per_m_k": [0.91, 0.796, 0.784], "by_temperature_w_per_m_k": {"100 K": 0.42, "150 K": 0.602, "200 K": 0.715, "250 K": 0.785, "300 K": 0.83, "400 K": 0.881, "500 K": 0.908, "600 K": 0.923}, "notes_on_the_results": {"cautions": ["In this cell, halving or doubling the Gaussian changes the value at 100 K by 20%."]}}, "notes_on_the_results": {"remarks": ["1 of the 6 melts ended with crystallites or stacked layers, and is left out."]}, "run_times": ["r²SCAN+rVV10 relaxation, perturbation theory and Allen–Feldman sums in our DFT code (100 atoms): 550 s on 16 vCPUs (AMD EPYC)."]}